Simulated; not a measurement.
{"formula": "Ba3SrGe2O8", "space_group": "P-3m1", "property": "Seebeck coefficient against doping and temperature", "of": {"carriers": "electrons"}, "method": {"name": "Boltzmann equation at a constant relaxation time, on HSE06's bands with spin–orbit coupling, as our own script fitted them to its levels and r²SCAN's", "program": "The DFT code and BoltzTraP2 26.3.1", "known_error": "In our only tests with gaps over 1 eV in r²SCAN, on three oxides and TiCoSb, whose gaps reach 2.2 eV, it fell short of all 14 measured coefficients, typically by a third."}, "notes": ["BoltzTraP2 interpolated the bands from 61 k-points that symmetry leaves distinct, and misses further points near the edges by about 2 meV.", "Each mass is that of one parabolic band with as many electrons and the same conductivity or Seebeck coefficient.", "The values without an axis are for grains of all orientations side by side.", "While one sign of carrier conducts, the coefficient depends on how the relaxation time changes with energy, and not on its length. The second set of values has scattering in proportion to the density of states, which in doped crystals missed measurements by more, nearly always falling short, and sometimes had the wrong sign.", "The highest power factor is sought among the dopings of 10¹⁷ to 10²¹ per cm³ that give the coefficient the carriers' own sign, and leave the Fermi level within 0.5 eV of the gap.", "Doping only moves the Fermi level in the static crystal's bands, which is crude at 10²¹ per cm³. Phonon drag and polarons are left out, and whether the crystal can be so doped or so heated isn't calculated.", "The remaining notes are on the crystal's structure and ground state.", "The gap in r²SCAN is typically 20 to 30% too narrow, by our tests."], "caution": "Some of these results are doubtful; see the notes after them.", "structure": {"cell": {"a": 5.999, "c": 7.609}, "sites": [["Ba", "1a", 0, 0, 0], ["Ba", "2d", "1/3", "2/3", 0.3351], ["Sr", "1b", 0, 0, 0.5], ["Ge", "2d", "1/3", "2/3", 0.794], ["O", "2d", "1/3", "2/3", 0.0207], ["O", "6i", 0.1771, 0.8229, 0.7026]], "relaxed_in": "r²SCAN", "starting_structure": "a calculated one from the Alexandria database"}, "values": {"net_doping_per_cm3": [1e+18, 1e+19, 1e+20, 1e+21], "seebeck_coefficient_microvolt_per_K": {"300 K": [-372, -184, -54, null], "600 K": [-462, -268, -103, null], "900 K": [-516, -320, -142, null]}, "seebeck_coefficient_with_scattering_by_density_of_states_microvolt_per_K": {"300 K": [-323, -143, -32, null], "600 K": [-412, -220, -67, null], "900 K": [-464, -269, -98, null]}, "seebeck_coefficient_by_axis_microvolt_per_K": {"a": {"300 K": [-372, -184, -55, null], "600 K": [-462, -268, -103, null], "900 K": [-516, -320, -142, null]}, "c": {"300 K": [-372, -184, -54, null], "600 K": [-462, -267, -102, null], "900 K": [-516, -319, -142, null]}}, "conductivity_over_relaxation_time_1e18_per_ohm_m_s": {"300 K": [0.071, 0.71, 6.6, null], "600 K": [0.069, 0.68, 6.5, null], "900 K": [0.067, 0.66, 6.3, null]}, "conductivity_over_relaxation_time_by_axis_1e18_per_ohm_m_s": {"a": {"300 K": [0.072, 0.71, 6.7, null], "600 K": [0.069, 0.69, 6.5, null], "900 K": [0.067, 0.67, 6.4, null]}, "c": {"300 K": [0.071, 0.7, 6.5, null], "600 K": [0.068, 0.68, 6.4, null], "900 K": [0.066, 0.65, 6.2, null]}}, "fermi_level_above_the_conduction_band_bottom_eV": {"300 K": [-0.04, 0.03, 0.19, null], "600 K": [-0.15, -0.02, 0.18, null], "900 K": [-0.27, -0.09, 0.16, null]}, "conductivity_mass_in_electron_masses": {"300 K": [0.4, 0.4, 0.43, null], "600 K": [0.41, 0.41, 0.43, null], "900 K": [0.42, 0.43, 0.45, null]}, "seebeck_mass_in_electron_masses": {"300 K": [0.39, 0.39, 0.4, null], "600 K": [0.39, 0.39, 0.4, null], "900 K": [0.4, 0.4, 0.41, null]}, "highest_power_factor_over_relaxation_time_1e10_W_per_m_K2_s": {"300 K": 2.6, "600 K": 7.1, "900 K": 13}, "doping_at_that_power_factor_per_cm3": {"300 K": 2e+19, "600 K": 6e+19, "900 K": 1e+20}, "seebeck_coefficient_at_that_power_factor_microvolt_per_K": {"300 K": -130, "600 K": -135, "900 K": -132}, "gap_of_these_bands_eV": 5.8}, "ground_state": {"method": "r²SCAN", "program": "dft", "energy_above_hull_meV_per_atom": 36, "magnetic_order": "none"}, "notes_on_the_results": {"notes": ["The bands are r²SCAN's, corrected by a fit to HSE06's own levels at 36 k-points. Near the edges the fit misses a point that is left out of it by about 2 meV, on average.", "The bands have a gap of 5.80 eV, against a gap of 4.89 eV in r²SCAN with spin–orbit coupling.", "Within 0.3 eV of their bottom, the conduction bands have minima at Γ (one valley).", "A null Seebeck coefficient at one doping is where the Fermi level would lie over 0.5 eV beyond the gap, which wasn't calculated."]}, "run_times": {"this_property": ["r²SCAN+SOC single point with band energies, 4 runs (14 atoms, 36 k-points): from 10 s (bands at 6 k-points) to 25 s (bands at 43 k-points) on 16 vCPUs (Intel Xeon), summing to 68 s.", "Gaussian-process model of a hybrid's correction to the bands, 3 runs: 2 s each on 4 vCPUs (Intel Xeon), summing to 6 s.", "HSE06+SOC single point with band energies, 2 runs (14 atoms, 18 k-points, light settings): 3.0 min (bands at 12 k-points) and 5.6 min (bands at 18 k-points) on 16 vCPUs (Intel Xeon).", "BoltzTraP2, band interpolation and Boltzmann transport (14 atoms, 17 bands, 61 irreducible k-points): 10 s on 4 vCPUs (Intel Xeon).", "BoltzTraP2, band interpolation and search for valleys (14 atoms, 17 bands, 61 irreducible k-points): 3 s on 4 vCPUs (Intel Xeon).", "Together these used 2.6 vCPU-hours."]}}